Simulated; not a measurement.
{"formula": "C26H24N6O8", "space_group": "P-1", "property": "electric field gradients and quadrupole couplings", "method": {"name": "r²SCAN+rVV10", "program": "dft", "known_error": "In our tests on 74 crystals, 83 quadrupole couplings of various elements lay typically 10% from the measured ones, and within 25% four times in five, though small ones can be far off."}, "notes": ["The gradients are for atoms at rest. Vzz is the tensor's principal value of largest size. A coupling is the size of eQVzz/h, for the isotope's tabulated quadrupole moment Q (Stone, IAEA, INDC(NDS)-0833, 2021). A site's number counts its element's sites in the structure's order.", "Our tests had no ²H, and no ¹⁴N in a molecule. Where water or a CH₃, NH₃ or NH₄ group turns, a measured coupling is an average, and can be far smaller.", "The remaining notes are on the crystal's structure and ground state.", "In a crystal of molecules, the gap in r²SCAN+rVV10 was typically 35 to 45% narrower than by G₀W₀ in our tests."], "caution": "Some of these results are doubtful; see the notes after them.", "values": {"sites": {"C1": {"Vzz_1e21_V_per_m2": 3.16, "asymmetry": 0.5}, "C2": {"Vzz_1e21_V_per_m2": 3.54, "asymmetry": 0.16}, "C3": {"Vzz_1e21_V_per_m2": 3.95, "asymmetry": 0.06}, "C4": {"Vzz_1e21_V_per_m2": 2.95, "asymmetry": 0.08}, "C5": {"Vzz_1e21_V_per_m2": 2.77, "asymmetry": 0.22}, "C6": {"Vzz_1e21_V_per_m2": 3.33, "asymmetry": 0.23}, "C7": {"Vzz_1e21_V_per_m2": 3.35, "asymmetry": 0.43}, "C8": {"Vzz_1e21_V_per_m2": 3.64, "asymmetry": 0.23}, "C9": {"Vzz_1e21_V_per_m2": -3.0, "asymmetry": 0.76}, "C10": {"Vzz_1e21_V_per_m2": 2.23, "asymmetry": 0.9}, "C11": {"Vzz_1e21_V_per_m2": 3.36, "asymmetry": 0.28}, "C12": {"Vzz_1e21_V_per_m2": 3.34, "asymmetry": 0.16}, "C13": {"Vzz_1e21_V_per_m2": 3.43, "asymmetry": 0.25}, "H1": {"Vzz_1e21_V_per_m2": 1.93, "asymmetry": 0.23, "isotope": "2H", "quadrupole_coupling_size_MHz": 0.133, "highest_NQR_line_MHz": 0.108}, "H2": {"Vzz_1e21_V_per_m2": 2.53, "asymmetry": 0.22, "isotope": "2H", "quadrupole_coupling_size_MHz": 0.175, "highest_NQR_line_MHz": 0.141}, "H3": {"Vzz_1e21_V_per_m2": 2.88, "asymmetry": 0.02, "isotope": "2H", "quadrupole_coupling_size_MHz": 0.199, "highest_NQR_line_MHz": 0.15}, "H4": {"Vzz_1e21_V_per_m2": 2.85, "asymmetry": 0.04, "isotope": "2H", "quadrupole_coupling_size_MHz": 0.197, "highest_NQR_line_MHz": 0.15}, "H5": {"Vzz_1e21_V_per_m2": 2.7, "asymmetry": 0.07, "isotope": "2H", "quadrupole_coupling_size_MHz": 0.186, "highest_NQR_line_MHz": 0.143}, "H6": {"Vzz_1e21_V_per_m2": 2.88, "asymmetry": 0.03, "isotope": "2H", "quadrupole_coupling_size_MHz": 0.199, "highest_NQR_line_MHz": 0.151}, "H7": {"Vzz_1e21_V_per_m2": 2.57, "asymmetry": 0.05, "isotope": "2H", "quadrupole_coupling_size_MHz": 0.177, "highest_NQR_line_MHz": 0.135}, "H8": {"Vzz_1e21_V_per_m2": 2.95, "asymmetry": 0.01, "isotope": "2H", "quadrupole_coupling_size_MHz": 0.204, "highest_NQR_line_MHz": 0.153}, "H9": {"Vzz_1e21_V_per_m2": 2.73, "asymmetry": 0.04, "isotope": "2H", "quadrupole_coupling_size_MHz": 0.189, "highest_NQR_line_MHz": 0.143}, "H10": {"Vzz_1e21_V_per_m2": 2.75, "asymmetry": 0.03, "isotope": "2H", "quadrupole_coupling_size_MHz": 0.19, "highest_NQR_line_MHz": 0.144}, "H11": {"Vzz_1e21_V_per_m2": 2.72, "asymmetry": 0.03, "isotope": "2H", "quadrupole_coupling_size_MHz": 0.188, "highest_NQR_line_MHz": 0.142}, "H12": {"Vzz_1e21_V_per_m2": 2.71, "asymmetry": 0.08, "isotope": "2H", "quadrupole_coupling_size_MHz": 0.188, "highest_NQR_line_MHz": 0.144}, "O1": {"Vzz_1e21_V_per_m2": -13.1, "asymmetry": 0.5, "isotope": "17O", "quadrupole_coupling_size_MHz": 8.1, "highest_NQR_line_MHz": 2.32}, "O2": {"Vzz_1e21_V_per_m2": -12.5, "asymmetry": 0.6, "isotope": "17O", "quadrupole_coupling_size_MHz": 7.77, "highest_NQR_line_MHz": 2.2}, "O3": {"Vzz_1e21_V_per_m2": -22.1, "asymmetry": 0.68, "isotope": "17O", "quadrupole_coupling_size_MHz": 13.7, "highest_NQR_line_MHz": 3.82}, "O4": {"Vzz_1e21_V_per_m2": -22.2, "asymmetry": 0.66, "isotope": "17O", "quadrupole_coupling_size_MHz": 13.7, "highest_NQR_line_MHz": 3.84}, "N1": {"Vzz_1e21_V_per_m2": -5.93, "asymmetry": 0.72, "Vzz_axis": "at 86° to the line to its nearest atom, an H", "isotope": "14N", "quadrupole_coupling_size_MHz": 2.93, "highest_NQR_line_MHz": 2.73}, "N2": {"Vzz_1e21_V_per_m2": -6.97, "asymmetry": 0.5, "Vzz_axis": "at 85° to the line to its nearest atom, an H", "isotope": "14N", "quadrupole_coupling_size_MHz": 3.45, "highest_NQR_line_MHz": 3.02}, "N3": {"Vzz_1e21_V_per_m2": -2.49, "asymmetry": 0.1, "Vzz_axis": "at 62° to its shortest bond (to O)", "isotope": "14N", "quadrupole_coupling_size_MHz": 1.23, "highest_NQR_line_MHz": 0.954}}}, "structure": {"cell": {"a": 6.486, "b": 7.034, "c": 13.416, "alpha": 82.06, "beta": 87.32, "gamma": 66}, "sites": [["C", "2i", 0.0469, 0.149, 0.0726], ["C", "2i", 0.2171, 0.532, 0.2503], ["C", "2i", 0.2212, 0.1879, 0.3384], ["C", "2i", 0.2174, 0.0561, 0.4252], ["C", "2i", 0.2402, 0.3767, 0.3436], ["C", "2i", 0.2356, 0.1096, 0.5192], ["C", "2i", 0.2374, 0.8063, 0.8137], ["C", "2i", 0.2645, 0.4287, 0.4372], ["C", "2i", 0.262, 0.2949, 0.5229], ["C", "2i", 0.2778, 0.0715, 0.0341], ["C", "2i", 0.3307, 0.6541, 0.9103], ["C", "2i", 0.3247, 0.1465, 0.9376], ["C", "2i", 0.4548, 0.9251, 0.0962], ["H", "2i", 0.0932, 0.9152, 0.1972], ["H", "2i", 0.1316, 0.6134, 0.0431], ["H", "2i", 0.2046, 0.1483, 0.265], ["H", "2i", 0.2003, 0.9112, 0.4188], ["H", "2i", 0.1905, 0.2594, 0.8879], ["H", "2i", 0.2338, 0.0098, 0.5879], ["H", "2i", 0.228, 0.7237, 0.7519], ["H", "2i", 0.2806, 0.5734, 0.4429], ["H", "2i", 0.3339, 0.8995, 0.7897], ["H", "2i", 0.4171, 0.4926, 0.895], ["H", "2i", 0.4467, 0.6937, 0.9509], ["H", "2i", 0.423, 0.8644, 0.1713], ["O", "2i", 0.1815, 0.4835, 0.168], ["O", "2i", 0.2306, 0.7004, 0.2643], ["O", "2i", 0.2839, 0.237, 0.6966], ["O", "2i", 0.2961, 0.5248, 0.6213], ["N", "2i", 0.0089, 0.9383, 0.8431], ["N", "2i", 0.1255, 0.6832, 0.9694], ["N", "2i", 0.2828, 0.3562, 0.6203]], "relaxed_in": "r²SCAN+rVV10", "starting_structure": "a measured one from the Crystallography Open Database"}, "ground_state": {"method": "r²SCAN+rVV10", "program": "dft", "energy_above_hull_meV_per_atom": 292, "magnetic_order": "none"}, "notes_on_the_results": {"notes": ["By Löwdin's projections, N1's p orbital along the axis of Vzz holds 1.54 electrons, and the two across it 1.24 each on average; N2's p orbital along the axis of Vzz holds 1.57 electrons, and the two across it 1.24 each on average; N3's p orbital along the axis of Vzz holds 1.13 electrons, and the two across it 1.06 each on average. These counts move charge from anions to cations, so they compare only between sites with like neighbours, and to about 0.03 electron. In our tests such counts followed large changes of a gradient, but not always those of about 10%.", "Where the asymmetry is near 1, Vzz's sign and axis say little.", "The remaining notes are on the crystal's structure and ground state.", "Its volume ends 8% smaller and its cell's a ends 7% shorter than in the measured structure from which it began. The calculation leaves out thermal and zero-point expansion."]}, "run_times": {"this_property": ["r²SCAN+rVV10 single point with electric field gradients (64 atoms, 80 k-points): 23 s on 16 vCPUs (AMD EPYC).", "r²SCAN+rVV10 single point (64 atoms, 80 k-points): 40 s on 16 vCPUs (AMD EPYC).", "Together these used 17 vCPU-minutes."]}}